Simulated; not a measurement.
{"formula": "La5Co2Sn", "space_group": "I4/mcm", "property": "magnetic moments under pressure", "method": {"name": "r²SCAN, from cells of slightly less and more volume with the shape and atoms relaxed, at 0 K", "program": "dft", "known_error": "In our tests of r²SCAN on three strongly magnetic metals, the net moment's fall with pressure was within 12% of the measured one in two of them, but three times too small in YFe₂, and in 29 crystals whose d ln m/d ln V was 1 or more, another meta-GGA found no magnetic order in half, and typically differed by a factor of two in the rest."}, "notes": ["The values leave out spin–orbit coupling.", "The remaining notes are on the crystal's structure and ground state.", "r²SCAN puts the magnetic metals Cr, Fe and Co too low in energy beside many of their compounds, so one that has been made can seem unstable, most of all where that element is among its competing phases.", "r²SCAN can give a metal moments that are too large, or that the real one lacks, and can choose the wrong order."], "structure": {"cell": {"a": 8.064, "c": 13.96}, "sites": [["La", "4c", 0, 0, 0], ["La", "16l", 0.1584, 0.6584, 0.1332], ["Co", "8h", 0.3584, 0.8584, 0], ["Sn", "4a", 0, 0, 0.25]], "relaxed_in": "r²SCAN", "starting_structure": "a calculated one from the Alexandria database"}, "values": {"log_moment_slope_with_log_volume": 2.44, "hydrostatic_bulk_modulus_GPa": 43.6}, "ground_state": {"method": "r²SCAN", "program": "dft", "energy_above_hull_meV_per_atom": 73, "magnetic_order": "antiferromagnetic"}, "notes_on_the_results": {"notes": ["With 2% less and more volume (steps of 0.02 in ln V), and the shape and atoms relaxed, in the same magnetic order, the pressure changes by +0.91 and −0.84 GPa, which is a bulk modulus of 43.6 GPa. Each 1% of volume changes a by 0.30% and c by 0.40%.", "The integral of the spin density's size, which is 0.63 μB per atom, changes by −5.00% when squeezed and by +4.75% when stretched, so d ln m/d ln V is 2.44."]}, "run_times": {"this_property": ["r²SCAN relaxation in a fixed cell, 7 runs (32 atoms, 100 k-points, spin-polarised): from 51 s (1 step) to 2.6 min (3 steps) on 16 vCPUs, summing to 11 min."]}}